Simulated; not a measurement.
{"formula": "La2CoPtO6", "space_group": "P2_1/c", "property": "electric field gradients and quadrupole couplings", "method": {"name": "r²SCAN+U (U = 2.3 eV on Co)", "program": "dft", "known_error": "In our tests on 74 crystals, none a known magnet or with a U, 83 quadrupole couplings lay typically 10% from the measured ones, but small ones can be far off, and in four salts with nearly degenerate d orbitals Fe's Mössbauer splittings were mostly 1.6 to 3 times too large."}, "notes": ["The gradients are for atoms at rest. Vzz is the tensor's principal value of largest size. A coupling is the size of eQVzz/h, for the isotope's tabulated quadrupole moment Q (Stone, IAEA, INDC(NDS)-0833, 2021). A site's number counts its element's sites in the structure's order.", "Spin–orbit coupling is left out, which can move the gradients at and beside Pt. In our tests it moved some heavy elements' by next to nothing, and Bi's in Bi₂Se₃ by over half.", "The gradients are those of the magnetic state, whose order, uneven filling of the orbitals or slight distortion can give a site a gradient or an asymmetry that the structure's symmetry forbids. Where it makes a site's atoms differ, the largest is given. An NQR line leaves out the hyperfine field of that order, which would split it.", "The remaining notes are on the crystal's structure and ground state.", "In our tests on oxides, the gap in r²SCAN with a U missed measured ones by 0.5 eV on average, and was about as often too wide as too narrow.", "r²SCAN+U can choose the wrong magnetic order, or give one to a crystal that really has none."], "caution": "Some of these results are doubtful; see the notes after them.", "structure": {"cell": {"a": 5.576, "b": 5.719, "c": 9.689, "beta": 125.13}, "sites": [["La", "4e", 0.2385, 0.0481, 0.7501], ["Co", "2a", 0, 0, 0], ["Pt", "2d", 0.5, 0, 0.5], ["O", "4e", 0.1611, 0.2022, 0.4543], ["O", "4e", 0.251, 0.7105, 0.4518], ["O", "4e", 0.3403, 0.024, 0.2522]], "relaxed_in": "r²SCAN+U (U = 2.3 eV on Co)", "starting_structure": "a calculated one from the Open Quantum Materials Database"}, "values": {"sites": {"La": {"Vzz_1e21_V_per_m2": -11.4, "asymmetry": 0.39, "isotope": "139La", "quadrupole_coupling_size_MHz": 56.9, "highest_NQR_line_MHz": 12.0}, "Co": {"Vzz_1e21_V_per_m2": 8.91, "asymmetry": 0.34, "Vzz_axis": "at 51° to its shortest bond (to O)", "isotope": "59Co", "quadrupole_coupling_size_MHz": 90.4, "highest_NQR_line_MHz": 19.2}, "Pt": {"Vzz_1e21_V_per_m2": null}, "O1": {"Vzz_1e21_V_per_m2": 11.9, "asymmetry": 0.1, "isotope": "17O", "quadrupole_coupling_size_MHz": 7.38, "highest_NQR_line_MHz": 2.21}, "O2": {"Vzz_1e21_V_per_m2": 11.9, "asymmetry": 0.14, "isotope": "17O", "quadrupole_coupling_size_MHz": 7.39, "highest_NQR_line_MHz": 2.21}, "O3": {"Vzz_1e21_V_per_m2": 11.8, "asymmetry": 0.02, "isotope": "17O", "quadrupole_coupling_size_MHz": 7.3, "highest_NQR_line_MHz": 2.19}}}, "ground_state": {"method": "r²SCAN+U", "program": "dft", "energy_above_hull_meV_per_atom": 0, "magnetic_order": "antiferromagnetic"}, "notes_on_the_results": {"notes": ["In 10²¹ V/m², Vzz comes out as +1.28 (asymmetry 0.95) at Pt. That isn't given as a value, since it's what is left of large parts that cancel, on which our codes have disagreed.", "By Löwdin's projections, Co's d orbitals hold 7.22 electrons, and dxy + dx²−y² − (dxz + dyz)/2 − dz² is +0.35, with z along the axis of Vzz. These counts move charge from anions to cations, so they compare only between sites with like neighbours, and to about 0.03 electron. A positive imbalance makes Vzz more positive, but uneven p orbitals, which aren't counted, often outweigh it.", "Where the asymmetry is near 1, Vzz's sign and axis say little.", "The remaining notes are on the crystal's structure and ground state.", "The electrons with a U may settle in several states, and this is the lowest that a search found in this cell."]}, "run_times": {"this_property": ["r²SCAN+U single point with electric field gradients (40 atoms, 80 k-points, spin-polarised): 46 s on 16 vCPUs (AMD EPYC).", "r²SCAN+U single point (40 atoms, 80 k-points, spin-polarised): 66 s on 16 vCPUs (AMD EPYC).", "Together these used 30 vCPU-minutes."]}}